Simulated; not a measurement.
{"formula": "GaSe", "space_group": "R3m", "property": "self-trapping of a carrier as a small polaron", "of": {"carrier": "hole"}, "method": {"name": "r²SCAN+rVV10 supercell at one k-point, searched from several distortions in PBEsol, with the carrier's self-interaction avoided by taking its energy from an orbital of the distorted, neutral cell and its forces from a run with a twentieth of it", "program": "VASP 6.6.1, with our DFT code for the permittivities", "known_error": "In 34 cases in oxides and halides, of which only three were free holes, it agreed with measurement on whether a carrier traps itself."}, "notes": ["The remaining notes are on the crystal's structure and ground state.", "The gap in r²SCAN+rVV10 is typically 20 to 30% too narrow, by our tests."], "structure": {"cell": {"a": 3.755, "c": 24.09}, "sites": [["Ga", "3a", 0, 0, 0], ["Ga", "3a", 0, 0, 0.1009], ["Se", "3a", 0, 0, 0.2853], ["Se", "3a", 0, 0, 0.4823]], "relaxed_in": "r²SCAN+rVV10", "starting_structure": "a calculated one from the Materials Project"}, "values": {"trapping_energy_eV": 0.0}, "ground_state": {"method": "r²SCAN+rVV10", "program": "our DFT code", "energy_above_hull_meV_per_atom": 0, "magnetic_order": "none"}, "notes_on_the_results": {"notes": ["The supercell has 48 atoms, and its images lie 11.2 Å apart. In that cell, at one mean-value k-point, away from Γ, VASP relaxed six starting distortions with PBEsol, in which none bound the hole, and then the likeliest of them with r²SCAN+rVV10. In r²SCAN+rVV10, at that k-point, the undistorted cell's highest filled orbital is 68% on Se and 32% on Ga, counting only what lies within spheres about the atoms.", "No self-trapped hole was found. From the likeliest starting structure it spread too far to count as localised in both functionals, even when the forces that it exerts on the atoms were artificially increased. So the trapping energy is given as 0. A large polaron, wider than the cell, isn't ruled out.", "A starting distortion around a single atom was calculated for Se and Ga. A lower state may have been missed, since the starting structures covered one of the two sites of Ga."]}, "run_times": {"this_property": ["Our DFT code, r²SCAN single point, 2 runs (4 atoms): 5 s (100 k-points) and 12 s (400 k-points) on 4 vCPUs.", "Our DFT code, r²SCAN single point with band energies, 3 runs (4 atoms, 100 k-points): from 7 s (bands at 25 k-points) to 11 s (bands at 80 k-points) on 4 vCPUs, summing to 26 s.", "Our DFT code, r²SCAN DFPT Γ-point phonons, permittivity and Born charges with their ground state (4 atoms, 256 k-points, 864-point k-mesh for the density and further k-points of its own for the field's response): 31 s on 16 vCPUs (AMD EPYC).", "pydefect, finite-size charge corrections: 2 s on 4 vCPUs (Intel Xeon)."]}}